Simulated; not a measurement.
{"formula": "AuBr", "space_group": "P4_2/ncm", "property": "refractive index and optical absorption", "method": {"name": "r²SCAN+rVV10 by independent particles, moved to HSE06's gap, without excitons, local fields, phonons or spin–orbit coupling", "program": "dft", "known_error": "In our tests on 54 crystals with direct gaps over 1.2 eV, it missed the refractive index measured below the gap by 3% on average, while Abbe numbers were about a quarter too high, and absorption near the edge was often only half the measured."}, "notes": ["Local fields would lower the index and the absorption most for light polarised perpendicular to its layers. In our tests on four layered semiconductors, that index less the one within the layers was 0.2 to 0.6 too high, so a large birefringence may be half the real one, and a small one many times too small or of the wrong sign. If p, d or f levels of Au form a band edge, spin–orbit coupling mixes them, which can brighten a weak or forbidden transition, though not one that parity forbids.", "The onsets share the error of HSE06's gap. In our tests on 150 semiconductors to which it gave 1 to 4 eV, HSE06 missed the measured gap by 0.3 eV on average, and was up to about 1 eV too narrow in ionic ones.", "The remaining notes are on the crystal's structure and ground state.", "In our tests on compounds of Rh, Ir, Pd, Pt or Au with oxygen or a halogen, the gap in r²SCAN+rVV10 was typically 30 to 50% narrower than HSE06's, which may itself be too wide."], "caution": "Some of these results are doubtful; see the notes after them.", "structure": {"origin_choice": 2, "cell": {"a": 4.156, "c": 12.6}, "sites": [["Au", "4c", 0, 0, 0.5], ["Br", "4e", 0.25, 0.25, 0.1584]], "relaxed_in": "r²SCAN+rVV10", "starting_structure": "a measured one from the Crystallography Open Database"}, "values": {"refractive_index_at_long_wavelengths": 2.43, "electronic_permittivity": 5.91, "refractive_index_at_589_nm": 2.6, "refractive_index_at_589_nm_by_polarisation": {"across c": 2.65, "along c": 2.5}, "birefringence_at_long_wavelengths": 0.081, "birefringence_at_589_nm": 0.153, "abbe_number": null, "onset_of_direct_absorption_at_1_per_μm_eV": 2.97, "onset_above_band_gap_eV": 0.44, "onset_of_direct_absorption_at_10_per_μm_eV": 3.47, "direct_absorption_at_589_nm_per_μm": 0, "efficiency_of_an_ideal_solar_cell_0.5_μm_thick_by_direct_absorption_percent": 5.8}, "ground_state": {"method": "r²SCAN+rVV10", "program": "dft", "energy_above_hull_meV_per_atom": 8, "magnetic_order": "none"}, "notes_on_the_results": {"notes": ["Every transition is moved up by 0.73 eV, which makes the least direct gap 2.53 eV, as in HSE06. That is also its band gap.", "The transition across r²SCAN+rVV10's least direct gap, at Γ, is forbidden or nearly so: its Kane energy 2|p|²/m is under 0.01 eV. The first transition at that point whose mean Kane energy is 1 eV or more lies 1.24 eV higher.", "Direct absorption that is under 1 per μm, but can still matter in a thick piece, begins at the least direct gap of 2.53 eV.", "The polarisations' onsets lie close together: their spread, from where one reaches 1 per μm to where all do, is 0.01 eV.", "Up to 10 eV, the mean ε₂, smoothed, has peaks of 7.9 at 4.5 eV, 10 at 5.5 eV and 6.9 at 7.4 eV.", "The mean index rises by 0.1633 from 656 to 486 nm, for an Abbe number of 9.8, which doesn't count, since the crystal absorbs at or near those wavelengths.", "Sunlight (AM1.5G) offers 5.8 mA/cm² above the band gap of 2.53 eV, of which a film 500 nm thick on a mirror, with no reflection at its front, absorbs 2.8. With only the radiative loss of a perfect absorber with that gap, a film's efficiency would be 5.8%.", "Spin–orbit coupling, which is left out, narrows the least direct gap by 0.07 eV, and may move the onsets by as much.", "The remaining notes are on the crystal's structure and ground state.", "An estimate puts this formula's other structure higher. It rests on a stored DFT result in the DFT code's r²SCAN+D4, shifted by a fit to the scale of the DFT code's r²SCAN+rVV10. Only the shift depends on a structure that a learned potential relaxed."]}, "run_times": {"this_property": ["HSE06 single point with band energies (8 atoms, 50 k-points, bands at 4 k-points): 27 s on 16 vCPUs (AMD EPYC).", "r²SCAN+rVV10 single point with independent-particle optics, 2 runs (8 atoms, 100 k-points): 13 s (1 k-point for the optics, 15 empty bands) and 70 s (40 empty bands) on 4 vCPUs (AMD EPYC).", "Together these used 13 vCPU-minutes."]}}